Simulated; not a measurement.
{"formula": "CaAl2", "space_group": "Fd-3m", "property": "the thermal expansion, the Grüneisen parameter, and the volume and bulk modulus when warm", "method": {"name": "quasi-harmonic phonons, starting from the crystal as relaxed in r²SCAN", "program": "The DFT code; the learned potential PET-OMAD; the learned potential PET-MAD; the learned potential PET-OMat", "settings": {"functional": "PBEsol", "axes": false}, "run_in": "PBEsol", "by_quantity": ["bulk modulus: PBEsol, Reuss's bound at 300 K, on the crystal relaxed again in that", "Grüneisen parameter, linear thermal expansion: PBEsol, quasi-harmonic to first order, at 300 K, on the crystal relaxed again in that", "heat capacity: PBEsol, quasi-harmonic to first order, at constant pressure, with the electrons' part, if any, at 300 K, on the crystal relaxed again in that", "mean linear thermal expansion: PBEsol, quasi-harmonic to first order, on the crystal relaxed again in that"], "in_general": "Phonons at a few wavevectors are calculated with the crystal pulled and pushed, after relaxing it in the chosen functional. Grüneisen's relation gives the expansion, at the volume of 0 K. Further anharmonicity and magnetic disorder are left out. For 50 simple crystals at 300 K, PBEsol and r²SCAN were typically 5–10% off measurement, and one time in ten a quarter off (Adachi, 2009; Corruccini and Gniewek, 1961; others). The DFT code gives the forces and stresses. Our own scripts take the compliance and the phonons by finite differences, and sum over the modes. Learned potentials, on structures that they relaxed, usually guide the choice of wavevectors and swelling.", "caveats": ["Learned potentials only chose its wavevectors and screened its stability.", "Here the full approximation takes each frequency as a straight line in the strain. In our test on seven cubic crystals, a fifth to a third of its rise over the first-order value came from that simplification.", "This first-order formula was chosen here over the full quasi-harmonic one because it matched measured expansions better, and this crystal may have been among those compared."]}, "structure": {"origin_choice": 2, "cell": {"a": 7.983}, "sites": [["Ca", "8a", 0.125, 0.125, 0.125], ["Al", "16d", 0.5, 0.5, 0.5]], "relaxed_in": "r²SCAN", "starting_structure": "a measured one from the Crystallography Open Database"}, "values": {"mean_linear_thermal_expansion_at_300_K_by_PBEsol_in_10⁻⁶/K": 16.6, "mean_linear_thermal_expansion_from_300_to_1000_K_by_PBEsol_in_10⁻⁶/K": 17.7, "mean_Grüneisen_parameter_at_300_K_by_PBEsol": 1.56, "thermal_pressure_coefficient_at_300_K_by_PBEsol_in_MPa/K": 2.88, "Reuss_bulk_modulus_at_300_K_by_PBEsol_in_GPa": "56.0 (and 59.5 at 0 K without vibrations)", "heat_capacity_at_constant_pressure_at_300_K_by_PBEsol_in_J/(K·mol_of_atoms)": 24.0, "volume_at_300_K_with_vibrations_by_PBEsol_in_Å³_per_atom": "21.23 (and 20.87 without them)", "mean_linear_thermal_expansion_at_300_K_in_the_full_quasi-harmonic_approximation_by_PBEsol_in_10⁻⁶/K": 17.9, "share_of_the_positive_part_of_the_expansion_at_300_K_that_modes_with_a_negative_Grüneisen_parameter_cancel_by_PBEsol_in_%": 0}, "notes_on_the_results": {"notes": ["Thermal expansion, quasi-harmonic to first order, in the DFT code with PBEsol, after relaxing the crystal again in that method, to 20.87 Å³ per atom. The phonons are frozen waves at 3 special wavevectors, in supercells of up to 24 atoms, with the crystal pulled and pushed by up to 0.8%. The wavevectors were chosen by the learned potentials PET-OMAD and PET-MAD, which give 9.3 and 16.0 × 10⁻⁶/K for the mean coefficient, on structures that the potentials relaxed and DFT didn't. In our tests such a set typically missed a denser one's mean coefficient by 1%, and one time in ten by 4%.", "At 300 K the mean linear coefficient is 16.6 × 10⁻⁶/K. The mean coefficient is 9.5 at 100 K, 15.0 at 200 K, 17.2 at 400 K, 17.5 at 500 K, 17.9 at 700 K and 18.1 at 1000 K, and averages 17.7 from 300 to 1000 K. By 1300 K its mean length has changed by over 1.7%, beyond which this first-order theory isn't trusted. At face value, and if the crystal stays solid, it gives 18.3 at 1300 K. The modes and the stiffness are kept as at 0 K, so a real crystal's coefficient usually rises further when hot.", "At 300 K the coefficient is the mean Grüneisen parameter, 1.56, times the heat capacity, 1.85 J/(K cm³), over three times the bulk modulus, 57.9 GPa by Reuss's bound, all at the volume that zero-point motion gives at 0 K. The first two multiply to the thermal pressure coefficient, by which the pressure rises at fixed volume: 2.88 MPa/K. The full quasi-harmonic approximation, which lets the crystal soften as it swells, gives 17.9 × 10⁻⁶/K, which is no surer. Here the full approximation takes each frequency as a straight line in the strain. In our test on seven cubic crystals, a fifth to a third of its rise over the first-order value came from that simplification.", "The lowest third of the modes, at 143 cm⁻¹ on average and with 58% of their kinetic energy on Ca, have a Grüneisen parameter of 1.39, and add 5.0 × 10⁻⁶/K to the mean coefficient. For the middle third (189 cm⁻¹, 74% on Al) those are 1.44 and 5.1, and for the highest (251 cm⁻¹, 84% on Al) 1.89 and 6.3. In our test, a finer set of wavevectors typically moved such a parameter by under 0.1, but by up to 0.4, and a frequency by up to 6%. The electrons add 0.1 × 10⁻⁶/K to the mean coefficient. No mode at these wavevectors has a negative Grüneisen parameter.", "Zero-point motion changes the static crystal's volume by +0.77%, and warming to 300 K by a further +0.97%, which makes 21.23 Å³ per atom. That takes the bulk modulus from the static crystal's 59.5 GPa to 56.0. The heat capacity at 300 K is 23.5 J/(K·mol of atoms) at constant volume, and 24.0 at constant pressure. Of each, 0.3 is the electrons'.", "The calculated modes' frequencies follow, in cm⁻¹ at the volume of 0 K, with each one's Grüneisen parameter under an even pressure in brackets. At q = (1/2, 0, 0), which stands for 25.0% of the zone: 2 × 84 (1.42), 128 (1.68), 2 × 166 (1.47), 170 (1.23), 2 × 183 (1.10), 184 (1.64), 186 (1.14), 194 (2.01), 2 × 201 (1.66), 219 (1.94), 2 × 250 (1.92), 264 (1.96), 331 (1.94). At q = (1/2, 1/2, 0), which stands for 50.0% of the zone: 107 (1.38), 113 (1.38), 154 (1.34), 155 (1.43), 168 (1.20), 168 (1.55), 176 (1.56), 183 (1.20), 186 (1.26), 188 (1.30), 200 (1.71), 203 (1.62), 218 (1.62), 230 (1.78), 238 (2.01), 245 (1.88), 259 (1.97), 319 (1.95). At W, which stands for 25.0% of the zone: 2 × 143 (1.64), 2 × 153 (1.21), 2 × 156 (1.08), 2 × 166 (1.52), 2 × 189 (1.33), 2 × 221 (1.69), 2 × 223 (1.73), 2 × 224 (1.96), 2 × 284 (2.03). Here q is in the reciprocal axes of the conventional cell.", "In DFT the crystal is stable at the wavevectors that were calculated, near the volume that zero-point motion gives it, and hasn't been tested elsewhere. The electrons are smeared by 0.25 eV, which can hide an instability that comes from states near the Fermi level. The crystal is stable throughout the zone in the learned potentials PET-OMAD, PET-MAD and PET-OMat, on structures that the potentials relaxed and DFT didn't. Left out are defects, melting and other changes of phase, and any anharmonicity beyond the modes' shift with strain."], "on_the_method": {"caveats": ["The wavevectors were chosen by the learned potentials PET-OMAD and PET-MAD, which give 9.3 and 16.0 × 10⁻⁶/K for the mean coefficient, on structures that the potentials relaxed and DFT didn't. In our tests such a set typically missed a denser one's mean coefficient by 1%, and one time in ten by 4%.", "For the middle third (189 cm⁻¹, 74% on Al) those are 1.44 and 5.1, and for the highest (251 cm⁻¹, 84% on Al) 1.89 and 6.3. In our test, a finer set of wavevectors typically moved such a parameter by under 0.1, but by up to 0.4, and a frequency by up to 6%."]}}, "run_times": {"this_calculation": ["PBEsol single point, 8 runs (6 atoms): from 1 s (9×9×9 k-mesh) to 2 s (4×4×4 k-mesh) on 4 vCPUs, summing to 9 s.", "PBEsol single point, 14 runs (24 atoms): from 6 s (60 k-points) to 15 s (72 k-points) on 16 vCPUs, summing to 2.0 min.", "PBEsol relaxation (6 atoms, 7×7×7 k-mesh, 4 steps): 3 s on 4 vCPUs (AMD EPYC).", "The learned potential PET-OMAD, relaxation, and quasi-harmonic phonons in supercells (6-atom unit cell): 63 s on 4 vCPUs (AMD EPYC).", "The learned potential PET-MAD, relaxation, and quasi-harmonic phonons in supercells (6-atom unit cell): 77 s on 4 vCPUs (AMD EPYC).", "The learned potential PET-OMat, relaxation, and quasi-harmonic phonons in supercells (6-atom unit cell): 62 s on 4 vCPUs (AMD EPYC).", "Together these used 47 vCPU-minutes."]}}